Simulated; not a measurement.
{"formula": "SrPd2Si2", "space_group": "P4/nmm", "property": "plasma frequency and Fermi velocity", "method": {"name": "r²SCAN", "program": "The DFT code and BoltzTraP2 26.3.1", "known_error": "In our tests on 28 metals, its plasma frequencies missed the measured ones by 13% in the median and were mostly too high, most of all in the magnets Fe and FeSn, at 1.7 and 2.6 times the measured."}, "notes": ["BoltzTraP2 interpolated the bands from 276 irreducible k-points. The sums over the Fermi surface are at 300 K, without spin–orbit coupling. The plasma frequency is Drude's, unscreened. All electrons are taken to have one mean free path λ, which isn't calculated. Correlations that make electrons heavier are left out."], "caution": "The crystal's structure or ground state is in some doubt; see the notes after the results.", "structure": {"origin_choice": 2, "cell": {"a": 4.28, "c": 10.114}, "sites": [["Sr", "2c", 0.25, 0.25, 0.2542], ["Pd", "2a", 0.75, 0.25, 0], ["Pd", "2c", 0.25, 0.25, 0.6231], ["Si", "2b", 0.75, 0.25, 0.5], ["Si", "2c", 0.25, 0.25, 0.8774]], "relaxed_in": "r²SCAN", "starting_structure": "a calculated one from the Open Quantum Materials Database"}, "values": {"plasma_frequency_eV": 5.16, "rms_fermi_velocity_1e5_m_per_s": 6.81, "resistivity_times_mean_free_path_1e-16_ohm_m2": 12.8, "lowest_plasma_frequency_eV": 3.42, "highest_plasma_frequency_eV": 5.84, "resistivity_times_mean_free_path_along_best_axis_1e-16_ohm_m2": 9.74, "resistivity_times_mean_free_path_along_worst_axis_1e-16_ohm_m2": 35.5}, "ground_state": {"method": "r²SCAN", "program": "dft", "energy_above_hull_meV_per_atom": 30, "magnetic_order": "none"}, "notes_on_the_results": {"notes": ["The plasma frequency is 5.84 eV in the ab plane and 3.42 along c, with a root mean square of 5.16. On their own k-mesh, these sums have 0.41 states per eV and atom at the Fermi level.", "The resistivity times λ is 9.74 × 10⁻¹⁶ Ω m² in the ab plane and 35.5 along c, with a harmonic mean of 12.8.", "The remaining notes are on the crystal's structure and ground state.", "The crystal lies 30 meV per atom above another structure of this formula, one from the Materials Project in space group I4/mmm."]}, "run_times": {"this_property": ["r²SCAN single point with band energies (10 atoms, 256 k-points, bands at 50 k-points): 16 s on 4 vCPUs (AMD EPYC).", "r²SCAN single point with band energies, 4 runs (10 atoms, 256 k-points): from 9 s (bands at 126 k-points) to 14 s (bands at 320 k-points) on 16 vCPUs (AMD EPYC), summing to 43 s.", "BoltzTraP2, band interpolation and Boltzmann transport, 3 runs (10 atoms, 7 bands): from 6 s (50 irreducible k-points) to 10 s (276 irreducible k-points) on 4 vCPUs (AMD EPYC), summing to 23 s.", "Together these used 14 vCPU-minutes."]}}